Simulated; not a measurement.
{"formula": "Ti2FePdPt2Al2", "space_group": "P-4m2", "property": "magnetic ground state among collinear orders", "method": {"name": "r²SCAN", "program": "dft", "known_error": "On metals of V to Ni other than oxides and halides in our tests, it told rightly whether a magnet has a net moment or is an antiferromagnet in 82 of 96, made strong magnets' net moments 14% too large on average, and gave moments to 13 of 22 that have no magnetic order. Its competing phases and elements may have used any of our builds. Put on one zero, their energies agreed within 0.13 meV per atom in nine of ten, but about one magnetic run in fifty ended in another state."}, "notes": ["The moments are spins alone, and a site's is that within a sphere whose radius is about 0.4 of its atom's shortest bond.", "A label such as Pt2 counts that element's sites, in the structure's order.", "The values with spin–orbit coupling rest on a further run, with no atom moved and the spins started along c. All the others leave it out.", "Plain r²SCAN's moments in the antiferromagnetic metals that we tested were about right where the measured ones are large, but 1 to 2 μB too high where those are about 2 μB or less. Plain r²SCAN also gives moments, small or large, to many metals that have no magnetic order."], "caution": "Some of these results are doubtful; see the notes after them.", "values": {"magnetic_order": "antiferromagnetic", "kind_of_order_is_decided_in_this_method": true, "net_moment_μB_per_formula_unit": 0.0, "site_moments_μB": {"Fe": [2.24, -2.24], "Pt2": [0.05, -0.05]}, "with_spin_orbit": {"sizes_of_spin_moments_μB": {"Fe": 2.24}}, "without_it_on_the_same_k_points": {"sizes_of_spin_moments_μB": {"Fe": 2.24}}, "list_of_orders": [{"order": "the ground state's order (spins opposed in all of the Fe–Fe pairs at 4.32 Å and none at 6.22 Å)", "energy_meV_per_magnetic_atom": -48}, {"order": "spins opposed in all of the Fe–Fe pairs at 4.32 Å and all at 6.22 Å", "energy_meV_per_magnetic_atom": -12.8}, {"order": "parallel spins", "energy_meV_per_magnetic_atom": 0}, {"order": "spins opposed in none of the Fe–Fe pairs at 4.32 Å and all at 6.22 Å", "energy_meV_per_magnetic_atom": 30}]}, "structure": {"cell": {"a": 4.324, "c": 6.205}, "sites": [["Ti", "2g", 0, 0.5, 0.2402], ["Fe", "1a", 0, 0, 0], ["Pd", "1c", 0.5, 0.5, 0.5], ["Pt", "1b", 0.5, 0.5, 0], ["Pt", "1d", 0, 0, 0.5], ["Al", "2g", 0, 0.5, 0.7531]], "relaxed_in": "r²SCAN", "starting_structure": "a calculated one from the Open Quantum Materials Database"}, "ground_state": {"method": "r²SCAN", "program": "dft", "energy_above_hull_meV_per_atom": 0}, "notes_on_the_results": {"notes": ["By their coarse meshes of k-points, the list's energies can be several meV off.", "Spins are opposed in all of the Fe–Fe pairs at 4.32 Å and in none at 6.11 Å. The spins form alternating (110) layers, 3.1 Å apart.", "This is the lowest state found from 11 collinear starts. The list's distances and energies, per Fe, are from rougher runs with fewer k-points, on the structure relaxed from parallel spins. With the two compared states relaxed and with the full k-points, this state lies 45 meV per Fe below parallel spins. The list leaves out further states, from +34 up."]}}